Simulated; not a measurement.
{"formula": "BaPb5S6", "space_group": "C2/m", "property": "orbital make-up of the electronic states", "method": {"name": "r²SCAN+rVV10, with Löwdin's projections of the states", "program": "our DFT code", "known_error": "In our tests on 61 crystals, our DFT code and VASP agreed within 0.05 eV on a centre and 1 point on a share nine times in ten, but another choice of orbitals often changes a share by 10 to 60% of itself, and typically moves a centre by 0.1 eV, or by 0.3 for an early metal's d and 0.7 for a metal's p."}, "notes": ["Our DFT code projects the states on free atoms' orbitals, made orthogonal by Löwdin's method, and our own script averages over energy, so counts and shares are approximate.", "A shell's centre is the mean energy of the middle 80% of its filled states, over all its element's atoms, and its marks are the means around their 10% and 90% points. Its count includes its share of the bonds, so a formally empty shell has one too.", "Energies are from the valence-band top, and states are counted down to −17 eV. A shell may have gaps between its marks, so its centre is a mean and needn't be a level. Weight in a distant band can pull a mark far out, and the centre too.", "The shares of the highest filled and the lowest empty state are means over any states that are degenerate with them. Those within 0.3 eV can differ, since a flatter band nearby can outweigh that state.", "The rest of the states lies in shells that aren't named, such as most elements' outer s, or in no orbital, as between the atoms. Most metals' empty p shells aren't projected on, so their neighbours' counts and shares take in part of that weight.", "The empty d shell of Ba is projected on for the shares, and not for the counts.", "The d shell of Ba is wide enough to take in part of the neighbours' states, so its weight in the filled states can be too high.", "These states are calculated without spin–orbit coupling, which would split Ba 5p and Pb 6p.", "The remaining notes are on the crystal's structure and ground state.", "Without spin–orbit coupling, the gap in r²SCAN+rVV10 of a compound of Pb, Bi or Po can be far wider than the real one, as it is in PbTe and Bi₂Te₃.", "With spin–orbit coupling a gap in r²SCAN+rVV10 is usually too narrow, so it needn't be nearer the real one than the gap without."], "values": {"filled_shells": {"Ba 5p": {"electrons_per_atom": 6.0, "centre_eV": -12.41, "lower_mark_eV": -13.3, "upper_mark_eV": -11.3}, "Pb 6s": {"electrons_per_atom": 1.9, "centre_eV": -7.05, "lower_mark_eV": -9.3, "upper_mark_eV": -1.2}, "Pb 6p": {"electrons_per_atom": 1.5, "centre_eV": null, "lower_mark_eV": null, "upper_mark_eV": -1.6}, "S 3p": {"electrons_per_atom": 4.8, "centre_eV": -2.21, "lower_mark_eV": -4.9, "upper_mark_eV": -0.8}}, "shares_within_0.3_eV_of_the_valence_band_top_percent": {"S 3p": 65, "Pb 6s": 24, "Pb 6p": 4, "Ba 5d": 4, "the rest": 3}, "shares_within_0.3_eV_of_the_conduction_band_bottom_percent": {"Pb 6p": 71, "S 3p": 6, "Pb 6s": 1, "the rest": 21}, "shares_of_the_highest_filled_state_percent": {"S 3p": 65, "Pb 6s": 27, "Ba 5d": 5, "the rest": 3}, "shares_of_the_lowest_empty_state_percent": {"Pb 6p": 77, "S 3p": 1, "the rest": 23}}, "structure": {"cell": {"a": 7.395, "b": 12.752, "c": 7.359, "beta": 109.4}, "sites": [["Ba", "2a", 0, 0, 0], ["Pb", "2d", 0, 0.5, 0.5], ["Pb", "4g", 0, 0.3356, 0], ["Pb", "4h", 0, 0.1687, 0.5], ["S", "4i", 0.2624, 0, 0.7511], ["S", "8j", 0.242, 0.3285, 0.7433]], "relaxed_in": "r²SCAN+rVV10", "starting_structure": "a calculated one from the Alexandria database"}, "ground_state": {"method": "r²SCAN+rVV10", "program": "our DFT code", "energy_above_hull_meV_per_atom": 6, "magnetic_order": "none"}, "notes_on_the_results": {"notes": ["Part of Pb 6p lies far down, among the s bands, which pull its lower mark down to −12.4 eV, and can pull its centre too, which comes out at −4.04 eV, so neither is given as a value.", "The highest energy at which Ba 5p holds most of the states is −11.83 eV, with no empty range between that and the next filled states."]}, "run_times": {"this_property": ["Our DFT code, r²SCAN+rVV10 single point with density of states, 2 runs (12 atoms, 4×4×4 k-mesh, 648-point k-mesh for the density of states): 45 to 50 s each on 16 vCPUs (Intel Xeon).", "Of these, the runs added for the analysis of the shells (methods run: r²SCAN+rVV10) used 13 vCPU-minutes.", "Of these, the runs added for the analysis of the band edges (methods run: r²SCAN+rVV10) used 12 vCPU-minutes.", "A calculation may also rest on runs that weren't added for it."]}}